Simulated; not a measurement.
{"formula": "Y6C2O2N", "space_group": "C2/m", "property": "optical response and colour of a metal", "method": {"name": "r²SCAN", "program": "dft", "known_error": "In our tests on 21 metals, its reflectance near 633 nm missed the measured one by 4 percentage points in the median, but by 19 to 28 in copper, TiN and AuAl₂, and in an earlier test by 38 in VN."}, "notes": ["The spectrum is that of independent particles, without local fields or spin–orbit coupling. The free electrons' damping isn't calculated, but taken as 0.1 eV. The transitions between bands are smeared by 0.1 eV, and their lifetimes, which would smooth peaks and dips, are left out.", "A reflectance is a flat surface's at normal incidence, and the colour is that of its mirror reflection in daylight. They and ε are means over polarisations. The film is free-standing and has that mean ε, and the sunlight is AM1.5G. The sphere is far smaller than the wavelength, and a value for a range is a mean over photon energy.", "The lowest plasmon is taken as the first energy at which ε₁ rises through zero with an ε₂ under 2, or under 5 if that zero is sharp. The strongest peak of energy loss can lie far higher. Over 8 eV ε₁ often grazes zero, so the plasmon can be many eV wide, and another zero could have counted. Its energy hasn't been tested against measurement."], "structure": {"cell": {"a": 6.112, "b": 10.55, "c": 6.065, "beta": 109.75}, "sites": [["Y", "4i", 0.2416, 0, 0.7675], ["Y", "8j", 0.2427, 0.1716, 0.242], ["C", "4g", 0, 0.3325, 0], ["O", "4h", 0, 0.1674, 0.5], ["N", "2a", 0, 0, 0]], "relaxed_in": "r²SCAN", "starting_structure": "a calculated one from the Alexandria database"}, "values": {"unscreened_plasma_energy_of_free_electrons_eV": 2.79, "least_unscreened_plasma_energy_over_polarisations_eV": 2.6, "polarisation_of_plasmon_and_onset": "in the direction in which the crystal conducts best", "lowest_plasmon_eV": 12.03, "interband_onset_eV": null, "reflectance_percent": {"450 nm": 24, "550 nm": 29, "633 nm": 29, "650 nm": 28}, "permittivity_at_633_nm": {"ε1": 4.6, "ε2": 6.6}, "interband_ε2": {"0.5 eV": 14, "0.75 eV": 13, "1 eV": 7.9, "1.25 eV": 6.0, "1.5 eV": 5.5, "2 eV": 6.5, "3 eV": 4.7, "5 eV": 4.3}, "colour_CIELAB": {"L*": 60, "a*": -2, "b*": 6, "C*": 7}, "sunlight_absorbed_by_an_opaque_piece_percent": 67, "daylight_through_a_10_nm_film_percent": 54, "width_of_hyperbolic_range_eV": 0.0, "absorption_of_a_small_sphere_in_water_um2_per_um3": {"400 to 700 nm": 17, "700 to 1350 nm": 12}, "mean_interband_ε2_from_800_to_2500_nm": 8.9}, "ground_state": {"method": "r²SCAN", "program": "dft", "energy_above_hull_meV_per_atom": 15, "magnetic_order": "none"}, "notes_on_the_results": {"notes": ["The free electrons' plasma energy is 2.79 eV (3.0 perpendicular to the bc plane, 2.8 along b and 2.6 along c). The plasmon is given for light polarised in the direction in which the crystal conducts best. That polarisation's ε₁ first rises through zero at 1.12 eV, but with an ε₂ of 7.8 that is too damped to count as a plasmon. The lowest zero that is sharp, or has little loss, is the plasmon at 12.03 eV.", "Up to 8 eV, the mean ε₂ of the transitions between bands has a local peak of 6.1 at 6.2 eV. For light polarised in the direction in which the crystal conducts best, the ε₂ of the transitions between bands is already over 1 at 0.3 eV, the lowest energy that is looked at, so no onset is given. A clear window, in which it stays under 1 just above the plasmon, is looked for only where the plasmon lies under 5 eV.", "At 633 nm, depending on the polarisation, the reflectance runs from 26 to 30%, a contrast of 4 points.", "Between 0.5 and 5 eV, a small sphere of it in water absorbs with its most prominent peak at 1.13 eV, where its cross-section for each volume is 16 μm² per μm³ and ε is −2.3 + 4.8i for the polarisation that absorbs most. By 5 eV that cross-section has risen further, to 29. The sphere's plasmon needs ε₁ near −3.5 and a small ε₂.", "From 7.50 eV to 7.89 eV, ε₁ is negative for one polarisation and positive for another, and that is the widest of several such stretches. But to count as hyperbolic it has to be larger in size than ε₂ in both, and no such range is 0.05 eV wide. Within that stretch it comes nearest at 7.68 eV, where ε is −0.30 + 4.7i nearly perpendicular to the ab plane and 1.3 + 5.6i at 3° from a."]}, "run_times": {"this_property": ["r²SCAN single point with independent-particle optics (11 atoms, 288 k-points, 132 bands, k·p interpolation between the k-points): 2.2 min on 4 vCPUs (AMD EPYC)."]}}